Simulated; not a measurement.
{"formula": "Li2Rh", "space_group": "P6/mmm", "property": "orbital make-up of the electronic states", "method": {"name": "r²SCAN, with Löwdin's projections of the states", "program": "our DFT code", "known_error": "In our tests on 61 crystals, our DFT code and VASP agreed within 0.05 eV on a centre and 1 point on a share nine times in ten, but another choice of orbitals often changes a share by 10 to 60% of itself, and typically moves a centre by 0.1 eV, or by 0.3 for an early metal's d and 0.7 for a metal's p."}, "notes": ["Our DFT code projects the states on free atoms' orbitals, made orthogonal by Löwdin's method, and our own script averages over energy, so counts and shares are approximate.", "A shell's centre is the mean energy of the middle 80% of its filled states, over all its element's atoms, and its marks are the means around their 10% and 90% points. Its count includes its share of the bonds, so a formally empty shell has one too.", "Energies are from the Fermi level, and states are counted down to −12 eV. A shell may have gaps between its marks, so its centre is a mean and needn't be a level. Weight in a distant band can pull a mark far out, and the centre too.", "Densities of states are of both spins, and are converged to about 5%, except beside narrow peaks and in dips. Those at the Fermi level are averaged over about 0.1 eV, so beside a steep edge they take in its tail.", "The rest of the states lies in shells that aren't named, such as most elements' outer s, or in no orbital, as between the atoms. Most metals' empty p shells aren't projected on, so their neighbours' counts and shares take in part of that weight."], "values": {"filled_shells": {"Rh 4d": {"electrons_per_atom": 8.6, "centre_eV": -2.11, "lower_mark_eV": -3.7, "upper_mark_eV": -0.8}}, "states_at_the_fermi_level_per_eV_per_atom": 0.28, "mean_states_per_eV_per_atom_in_ranges_from_the_fermi_level": {"−1.5 to 0 eV": 0.81, "−0.3 to 0 eV": 0.37, "0 to 0.3 eV": 0.25, "0 to 1.5 eV": 0.34}, "shares_at_the_fermi_level_percent": {"Rh 4d": 70, "the rest": 30}, "states_at_the_fermi_level_per_eV_per_atom_of_its_element": {"Rh 4d": 0.59}}, "structure": {"cell": {"a": 4.335, "c": 2.441}, "sites": [["Li", "2c", "1/3", "2/3", 0], ["Rh", "1b", 0, 0, 0.5]], "relaxed_in": "r²SCAN", "starting_structure": "a calculated one, made by putting other elements into a structure from the Materials Project or the Crystallography Open Database and relaxing it with the learned potential PET-OMat"}, "ground_state": {"method": "r²SCAN", "program": "our DFT code", "energy_above_hull_meV_per_atom": 25, "magnetic_order": "none"}, "notes_on_the_results": {"notes": ["Within 1.5 eV of the Fermi level the density of states, per eV and atom and averaged over about 0.1 eV, is highest (1.48) at −1.25 eV. It stays above half of that from −2.08 to −0.78 eV, which reaches beyond those 1.5 eV. Within 1.5 eV of the Fermi level it is lowest (0.25) at +0.15 eV.", "The remaining notes are on the crystal's structure and ground state.", "An estimate puts this formula's other structure higher. It rests on a stored DFT result in our DFT code's r²SCAN+rVV10, shifted by a fit to the scale of our DFT code's r²SCAN. Only the shift depends on a structure that a learned potential relaxed."]}, "run_times": {"this_property": ["Our DFT code, r²SCAN single point with density of states (3 atoms, 1,400 k-points, 8,748-point k-mesh for the density of states): 4 s on 4 vCPUs (AMD EPYC)."]}}